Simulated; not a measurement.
{"material": "amorphous Ge₂₇As₂₀Te₅₃", "family": "selector and phase-change alloys", "design": {"base": "Te", "second": "Ge", "second_percent": 27, "third": "As", "third_percent": 20, "fourth": null, "fourth_percent": 0}, "nominal_atomic_percent": {"As": 20.0, "Ge": 27.0, "Te": 53.0}, "method": "One cell of this glass, which learned potentials quenched from the melt and DFT then relaxed. One cell's values scatter about the glass's. The melts were cooled under a load, which was chosen to bring six trial glasses near their measured densities. So fast a quench leaves more disorder than a real glass has, and the composition may really crystallise or unmix. VASP then calculated the cells in r²SCAN+rVV10 at one k-point, without spin. A cell counts as relaxed if no force is over 0.15 eV/Å. A learned potential proposes how the ions follow a strain or a field, and directions in which it slides are pinned. That can leave one cell's modulus a fifth too high. The moduli are Voigt's averages, an upper bound. Neighbours are counted within 0.4 Å of the sum of their covalent radii but not across four-membered rings, and their means are over the atoms. The mean bond length averages each kind of bond's median. The formation energy is from the elements' crystals and molecules, whose runs had their own cutoff and k-meshes, with no correction. The electrons' responses are plain r²SCAN's. The spectrum is of independent electrons on a finer mesh, with the empty bands raised by HSE06's shift. Tauc's line is fitted where α is 100,000 to 400,000 per cm. The index is at 1550 nm, from that spectrum alone. The index leaves out the defects' absorption, below the Tauc gap or under 0.25 eV in r²SCAN. A nearly gapless cell's index can be a fifth from the others'.", "check_against_measurements": {"summary": "Against measurements on chalcogenide films and glasses, this method's mean error, and its root-mean-square error in a change, were: density 3% low and 4% (32 cases, and 1 with no value); Young's modulus 14% low and 20% (32 cases); index 7% high and 11% (18 cases); dielectric constant κ 4% high and 24% (8 cases, and 2 with no value); Tauc gap 22% low and 29% (27 cases). Over amorphous materials of all sorts, they were 1% high and 2% for 50 bond lengths, and 1% high and 13% for 53 coordination numbers. Between like materials the Tauc gap did no better than predicting no change. There were too few cases to judge dielectric constant κ. No formation energy or thermal conductivity was compared.", "properties": {"density": {"bar": "met", "least_change_taken_as_resolved": "10%"}, "Young's modulus": {"bar": "missed, with an error in a change of 20%, against a bar of 13% and 44% for predicting no change", "least_change_taken_as_resolved": "22%"}, "refractive index": {"bar": "missed, with an error in a change of 11%, against a bar of 3.5% and 22% for predicting no change", "least_change_taken_as_resolved": "13%"}, "mean bond length": {"bar": "missed, with an error in a change of 2.7% among films, against a bar of 2% and 22% for predicting no change", "least_change_taken_as_resolved": "4%"}, "mean coordination number": {"bar": "missed, with an error in a change of 13% (15% among films), against a bar of 10% and 69% for predicting no change", "least_change_taken_as_resolved": "17%"}}, "failed": {"Tauc gap, between like materials": "an error in a change of 29%, against a bar of 9% and 24% for predicting no change"}}, "atoms_in_the_cell": {"As": 20, "Ge": 27, "Te": 53}, "density_g_per_cm3": 5.263, "youngs_modulus_gpa": 22.49, "mean_coordination": 2.76, "mean_bond_length_angstrom": 2.619, "formation_energy_ev_per_atom": 0.073, "static_dielectric_constant": 26.934, "refractive_index": 4.43, "tauc_gap_ev": 0.57, "bulk_modulus_gpa": 16.711, "shear_modulus_gpa": 8.815, "electronic_dielectric_constant": 16.193, "hse06_gap_between_levels_at_gamma_ev": 0.614, "failures": [], "structure_from_the_learned_potential": {"cubic_cell_side_angstrom": 14.64, "positions_angstrom": {"As": [[4.863, 12.198, 12.458], [13.14, 11.737, 3.416], [1.999, 3.813, 0.738], [5.634, 13.542, 0.699], [13.874, 2.188, 13.159], [5.508, 1.237, 1.554], [6.599, 13.814, 13.097], [4.582, 7.262, 2.502], [5.959, 5.159, 10.55], [6.735, 11.254, 3.032], [5.341, 10.809, 9.178], [10.353, 2.524, 8.506], [7.79, 13.143, 1.855], [4.688, 4.765, 2.346], [13.796, 0.625, 11.212], [12.879, 11.052, 5.838], [6.586, 7.843, 8.527], [6.688, 5.993, 6.805], [6.106, 10.249, 11.492], [13.527, 3.594, 6.093]], "Ge": [[12.242, 13.667, 0.761], [13.757, 4.722, 3.003], [8.807, 8.687, 12.557], [12.141, 11.49, 14.156], [4.419, 12.901, 10.135], [8.862, 10.49, 3.928], [0.339, 8.483, 12.85], [1.82, 10.597, 10.61], [12.779, 2.129, 7.927], [0.462, 5.53, 6.52], [5.041, 0.951, 12.376], [1.667, 2.387, 13.34], [4.333, 5.886, 6.072], [11.86, 7.684, 7.333], [8.163, 7.708, 1.87], [0.508, 13.183, 3.303], [8.364, 9.243, 7.527], [1.728, 12.343, 6.919], [5.029, 3.31, 13.49], [0.672, 14.259, 5.781], [11.367, 1.114, 11.305], [7.239, 0.525, 3.18], [13.399, 4.337, 11.758], [2.8, 5.925, 14.308], [11.204, 4.276, 5.541], [1.048, 11.831, 14.568], [4.163, 0.033, 5.299]], "Te": [[2.596, 9.934, 13.115], [8.72, 1.991, 14.629], [10.421, 14.517, 13.502], [14.201, 4.832, 0.469], [6.955, 5.663, 3.291], [3.715, 8.111, 4.892], [9.649, 12.316, 5.598], [13.103, 14.254, 7.229], [0.855, 6.397, 4.081], [13.997, 2.243, 3.865], [7.212, 3.345, 11.911], [11.362, 6.676, 14.326], [14.584, 2.78, 9.696], [5.312, 6.304, 13.863], [9.236, 2.131, 2.707], [3.102, 3.587, 11.436], [8.437, 8.253, 5.134], [0.611, 10.088, 6.502], [2.301, 11.546, 2.297], [1.61, 6.112, 11.984], [2.434, 1.255, 6.853], [3.885, 3.796, 4.614], [9.973, 0.038, 9.389], [10.04, 1.968, 5.779], [14.561, 0.233, 1.277], [11.331, 13.66, 3.201], [2.139, 7.862, 1.269], [10.667, 9.471, 8.811], [6.443, 9.663, 0.933], [1.821, 13.071, 9.59], [9.612, 10.761, 14.466], [6.53, 3.866, 8.308], [7.495, 11.666, 7.266], [12.338, 12.52, 11.835], [8.545, 11.116, 11.211], [2.663, 14.606, 13.304], [14.083, 6.909, 8.455], [10.579, 9.548, 2.18], [13.821, 9.672, 0.356], [11.225, 5.4, 3.22], [14.055, 9.702, 10.687], [5.407, 0.562, 9.736], [3.306, 9.176, 9.022], [11.255, 7.815, 11.755], [6.625, 0.778, 5.691], [2.636, 5.161, 7.953], [8.07, 6.751, 10.362], [4.077, 12.126, 5.907], [10.21, 5.674, 7.464], [10.826, 3.624, 11.363], [8.674, 6.026, 14.486], [12.314, 8.637, 4.947], [3.317, 0.833, 2.926]]}}, "structure_relaxed_by_dft": {"cubic_cell_side_angstrom": 14.775, "positions_angstrom": {"As": [[4.919, 12.423, 12.485], [13.139, 11.808, 3.409], [2.04, 3.912, 0.743], [5.66, 13.737, 0.585], [14.008, 2.33, 13.282], [5.489, 1.28, 1.529], [6.611, 14.075, 13.087], [4.595, 7.186, 2.632], [6.264, 5.165, 10.621], [6.761, 11.434, 3.037], [5.407, 10.89, 9.238], [10.519, 2.485, 8.497], [7.823, 13.278, 1.774], [4.59, 4.673, 2.496], [13.968, 0.684, 11.412], [12.956, 11.107, 5.852], [6.661, 7.843, 8.624], [6.773, 5.972, 6.883], [6.149, 10.399, 11.565], [13.767, 3.481, 6.118]], "Ge": [[12.234, 13.797, 0.757], [13.922, 4.712, 3.049], [8.875, 8.804, 12.725], [12.141, 11.616, 14.244], [4.464, 13.03, 10.136], [8.882, 10.661, 3.992], [0.369, 8.656, 13.009], [1.788, 10.658, 10.628], [12.958, 2.034, 7.964], [0.48, 5.502, 6.632], [4.981, 1.108, 12.354], [1.68, 2.491, 13.443], [4.382, 5.807, 6.247], [11.993, 7.712, 7.419], [8.311, 7.765, 2.108], [0.383, 13.245, 3.34], [8.412, 9.278, 7.567], [1.73, 12.41, 6.899], [5.062, 3.643, 13.767], [0.672, 14.356, 5.792], [11.514, 1.167, 11.478], [7.232, 0.507, 3.113], [13.616, 4.355, 11.689], [2.772, 6.122, 14.513], [11.445, 4.232, 5.589], [0.974, 12.067, 14.703], [4.207, 14.76, 5.327]], "Te": [[2.571, 10.219, 13.169], [9.087, 2.269, 0.014], [10.416, 14.695, 13.625], [14.397, 4.914, 0.516], [6.902, 5.61, 3.293], [3.685, 8.002, 5.009], [9.765, 12.393, 5.723], [13.309, 14.266, 7.352], [0.889, 6.36, 4.177], [14.142, 2.188, 3.816], [7.266, 3.388, 12.208], [11.586, 6.904, 14.489], [0.044, 2.652, 9.717], [5.325, 6.385, 14.105], [9.292, 2.11, 2.733], [3.185, 3.747, 11.64], [8.376, 8.366, 5.121], [0.604, 10.158, 6.393], [2.211, 11.667, 2.293], [1.568, 6.246, 12.189], [2.464, 1.175, 6.914], [3.822, 3.742, 4.783], [10.216, 0.023, 9.483], [10.262, 1.914, 5.849], [14.609, 0.167, 1.251], [11.377, 13.776, 3.249], [2.09, 8.072, 1.303], [10.741, 9.475, 8.882], [6.546, 9.647, 1.095], [1.826, 13.133, 9.598], [9.601, 10.886, 14.633], [6.794, 3.837, 8.405], [7.628, 11.755, 7.443], [12.349, 12.629, 11.925], [8.628, 11.21, 11.372], [2.622, 0.059, 13.353], [14.243, 6.99, 8.534], [10.628, 9.721, 2.233], [13.919, 9.881, 0.361], [11.348, 5.303, 3.233], [14.154, 9.744, 10.775], [5.374, 0.573, 9.673], [3.374, 9.26, 9.08], [11.362, 8.005, 11.908], [6.675, 0.748, 5.646], [2.634, 5.185, 8.123], [8.308, 6.865, 10.374], [4.099, 12.21, 5.894], [10.401, 5.635, 7.502], [11.009, 3.703, 11.32], [8.956, 6.141, 0.049], [12.314, 8.685, 4.986], [3.367, 0.825, 2.96]]}}, "run_times": ["melt and quench on a learned NEP in LAMMPS, and an anneal on PET-MAD-S 1.6, 6 runs (100 atoms): 1,000 to 1,031 s each on 4 vCPUs (AMD EPYC).", "r²SCAN+rVV10 relaxation in VASP, 6 runs (100 atoms): 686 to 1,293 s each on 16 vCPUs (AMD EPYC, Intel Xeon).", "r²SCAN response to a field in VASP, 4 runs (100 atoms): 1,810 to 5,411 s each on 16 vCPUs (AMD EPYC, Intel Xeon).", "r²SCAN+rVV10 force constants in VASP, 4 runs (100 atoms): 479 to 985 s each on 16 vCPUs (AMD EPYC, Intel Xeon).", "r²SCAN+rVV10 elastic constants in VASP, 6 runs (100 atoms): 703 to 1,953 s each on 16 vCPUs (AMD EPYC, Intel Xeon).", "HSE06 levels in VASP, 4 runs (100 atoms): 159 to 347 s each on 16 vCPUs (AMD EPYC, Intel Xeon).", "r²SCAN optical spectrum in VASP, 4 runs (100 atoms): 376 to 577 s each on 16 vCPUs (AMD EPYC, Intel Xeon)."]}